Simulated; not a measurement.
{"formula": "SrAc2H8", "space_group": "Immm", "property": "effective masses", "method": {"name": "r²SCAN without spin–orbit coupling or phonons, as the bare bands' conductivity masses, averaged over each edge's carriers at 300 K", "program": "The DFT code and BoltzTraP2 26.3.1", "known_error": "In our tests against HSE06 with spin–orbit coupling, r²SCAN's mean masses were 8% off for the electrons of 12 semiconductors and 13% off for the holes of nine, which were mostly too light."}, "notes": ["A carrier's mass is the harmonic mean over directions.", "The distance to the next band is the least at one k-point, among the states within 0.1 eV of the edge.", "Coordinates of k are in the reciprocal axes of the conventional cell.", "The remaining notes are on the crystal's structure and ground state.", "The gap in r²SCAN is typically 20 to 30% too narrow, by our tests."], "values": {"electron_mass_mₑ": 0.87, "electron_masses_by_direction_mₑ": {"along a": 0.74, "along c": 0.81, "along b": 1.2}, "electron_density_of_states_mass_mₑ": 1.4, "effective_density_of_conduction_states_at_300_K_per_cm3": 4.1e+19, "conduction_bottom_at": "near k = (0.4, 0, 1)", "distance_to_the_next_conduction_band_eV": 2.06, "hole_mass_mₑ": 0.6, "hole_masses_by_direction_mₑ": {"along a": 0.33, "along c": 0.95, "along b": 1.2}, "hole_density_of_states_mass_mₑ": 1.1, "effective_density_of_valence_states_at_300_K_per_cm3": 2.8e+19, "valence_top_at": "near k = (0, 0.22, 1)", "distance_to_the_next_valence_band_eV": 0.93}, "structure": {"cell": {"a": 4.189, "b": 5.681, "c": 12.507}, "sites": [["Sr", "2a", 0, 0, 0], ["Ac", "4i", 0, 0, 0.3229], ["H", "4h", 0, 0.2257, 0.5], ["H", "4j", 0.5, 0, 0.1858], ["H", "8l", 0, 0.2664, 0.1528]], "relaxed_in": "r²SCAN", "starting_structure": "a calculated one from the Alexandria database"}, "ground_state": {"method": "r²SCAN", "program": "dft", "energy_above_hull_meV_per_atom": 0, "magnetic_order": "none"}, "run_times": {"this_property": ["r²SCAN single point with band energies, 3 runs (11 atoms, 64 k-points): from 5 s (bands at 16 k-points) to 8 s (bands at 66 k-points) on 4 vCPUs (AMD EPYC), summing to 18 s.", "r²SCAN single point with band energies, 4 runs (11 atoms, 64 k-points): from 5 s to 9 s (both of those: bands at 320 k-points) on 16 vCPUs (AMD EPYC), summing to 30 s.", "BoltzTraP2, band interpolation and Boltzmann transport (11 atoms, 2 bands, 578 irreducible k-points): 32 s on 4 vCPUs (AMD EPYC).", "Together these used 11 vCPU-minutes."]}}